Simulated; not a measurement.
{"formula": "NaMgIrO4", "space_group": "Imma", "property": "band gap", "method": {"name": "HSE06, without phonons or spin–orbit coupling", "program": "dft", "known_error": "In our one test on a magnet of a 4d or 5d metal HSE06's gap was about 2 eV wider than the measured one, and in 44 magnetic insulators of 3d metals it missed by 0.7 eV on average."}, "notes": ["Whether the gap is direct is judged in the zone of the magnetic cell, which is twice as large as the crystal's primitive cell and folds its bands.", "Spin–orbit coupling, which is left out, may change this gap.", "An atomic sphere holds only a third to three quarters of a 4d or 5d ion's spin.", "The remaining notes are on the crystal's structure and ground state.", "The magnetic orders were compared without spin–orbit coupling, which is strong on Ir, and can change which is lowest.", "r²SCAN can choose the wrong magnetic order, or give one to a crystal that really has none."], "caution": "The crystal's structure or ground state is in some doubt; see the notes after the results.", "structure": {"cell": {"a": 6.297, "b": 6.316, "c": 8.53}, "sites": [["Na", "4e", 0, 0.25, 0.6331], ["Mg", "4c", 0.25, 0.25, 0.25], ["Ir", "4a", 0, 0, 0], ["O", "8h", 0, 0.035, 0.2221], ["O", "8i", 0.2009, 0.25, 0.003]], "relaxed_in": "r²SCAN", "starting_structure": "a calculated one from the Alexandria database"}, "values": {"band_gap_eV": 2.03, "gap_type": "indirect", "least_direct_gap_eV": 2.18, "band_gap_with_spin_orbit_eV": null, "sizes_of_the_largest_moments_within_atomic_spheres_μB": {"Ir": 0.88, "O": 0.26}}, "ground_state": {"method": "r²SCAN", "program": "dft", "energy_above_hull_meV_per_atom": 30, "band_gap_eV": 0.8, "band_gap_with_spin_orbit_eV": 0.57, "magnetic_order": "antiferromagnetic"}, "notes_on_the_results": {"notes": ["HSE06 with spin–orbit coupling isn't set up here for magnets. The change that the coupling makes in r²SCAN would leave a gap of 1.80 eV, but what it does to this partly filled shell there needn't hold in HSE06.", "The remaining notes are on the crystal's structure and ground state.", "By the formula's charges, its Ir has four 5d electrons, and in an octahedron spin–orbit coupling usually leaves such an ion with no moment (J = 0). So the real crystal may well have no moments on Ir, and no order of them. In our tests K₂OsBr₆ and Ba₂YIrO₆ kept their moments even with the coupling, though both are really non-magnetic (Warzanowski et al., doi:10.1103/PhysRevB.108.125120, 2023; and Hammerath et al., arXiv:1707.06027, 2017)."]}, "run_times": {"this_property": ["HSE06 single point with band energies (28 atoms, 24 k-points, bands at 7 k-points, spin-polarised): 78 s on 16 vCPUs (Intel Xeon)."]}}